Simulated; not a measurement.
{"formula": "K2Mo2O7", "space_group": "P-1", "property": "the electronic and static permittivities, Born charges and optical vibrations at Γ", "method": {"name": "the dielectric response, starting from the crystal as relaxed in r²SCAN+D3", "program": "our DFT code", "run_in": "r²SCAN+D3", "as_run": ["Our DFT code calculated the response to a field and the vibrations at Γ by perturbation theory in r²SCAN+D3, for the relaxed crystal."], "by_quantity": ["birefringence: r²SCAN+D3, of the electrons alone, at long wavelengths; in size", "refractive index: r²SCAN+D3, of the electrons alone, at long wavelengths"], "in_general": "Perturbation theory gives the electronic permittivity and, except in most magnets, the Born charges. Where it can't take the ground state's functional, another stands in. Harmonic vibrations give the ions' part. Against measurements, r²SCAN's electronic permittivity was typically 5% off (HSE06's 2%), at worst 31% high or 66% low, and the top frequency 3%. Across 120 crystals, r²SCAN's static permittivity was typically 4% off below 20, and 21% above. Our DFT code gives the electrons' response and force constants. A repeat uses VASP. Our own scripts take slopes where runs give only forces or Berry phases, impose symmetry and sum rules, find the modes, and apply Gonze and Lee's formulas."}, "notes": ["Our DFT code calculated the response to a field and the vibrations at Γ by perturbation theory in r²SCAN+D3, for the relaxed crystal."], "structure": {"cell": {"a": 6.92, "b": 7.196, "c": 7.499, "alpha": 82.51, "beta": 67.82, "gamma": 85.38}, "sites": [["K", "2i", 0.1937, 0.3374, 0.3479], ["K", "2i", 0.2655, 0.881, 0.0647], ["Mo", "2i", 0.2469, 0.4147, 0.8148], ["Mo", "2i", 0.3263, 0.8494, 0.5532], ["O", "2i", 0.0207, 0.5871, 0.1419], ["O", "2i", 0.1125, 0.9626, 0.7109], ["O", "2i", 0.2154, 0.7054, 0.4507], ["O", "2i", 0.3212, 0.2697, 0.985], ["O", "2i", 0.3517, 0.6513, 0.7667], ["O", "2i", 0.3738, 0.315, 0.5975], ["O", "2i", 0.4449, 0.0304, 0.3559]], "relaxed_in": "r²SCAN+D3", "starting_structure": "a measured one from the Crystallography Open Database"}, "values": {"electronic_permittivity": 3.22, "static_permittivity": 10.5, "refractive_index": 1.794, "birefringence": 0.225, "lowest_optical_vibration_at_Γ_in_cm⁻¹": 48, "highest_vibration_at_Γ_without_the_longitudinal_shift_in_cm⁻¹": 954, "highest_vibration_at_Γ_with_the_longitudinal_shift_in_cm⁻¹": 961}, "notes_on_the_results": {"notes": ["Electronic permittivity ε∞, with the ions held: principal values of 2.79, 3.28 and 3.59, with a mean of 3.22. Well below the gap and above the vibrations, the mean gives a refractive index of 1.794, and the birefringence is 0.225.", "Born charges in e, as means over directions, with their range over an element's sites: K +1.29 to +1.36, Mo +4.23 to +4.99, O −2.14 to −1.45.", "Static permittivity, with the ions free and the cell held: principal values of 6.19, 11.1 and 14.3, with a mean of 10.5. Of the 7.30 that the ions add to the mean, 1.33 comes from the vibration at 108 cm⁻¹ (kinetic energy 47% K, 42% O and 11% Mo), 1.16 from that at 90 cm⁻¹ (68% K and 22% O) and 0.84 from that at 171 cm⁻¹ (72% O, 17% Mo and 11% K). The lowest vibration that adds 0.1 or more is at 79 cm⁻¹ (58% K, 29% O and 13% Mo), and adds 0.43. The polar vibrations' mean frequency, weighted by what each adds and taken over inverse squares, is 123 cm⁻¹.", "Optical vibrations at Γ, without the longitudinal shift, run from 48 to 954 cm⁻¹, and number 63. The lowest one's kinetic energy is 40% O, 38% K and 23% Mo, and the highest one's 91% O. With the field that a long polar wave brings, the highest frequency in any direction is 961 cm⁻¹."]}, "run_times": {"this_calculation": ["Our DFT code, r²SCAN+D3 DFPT Γ-point phonons, permittivity and Born charges with their ground state (22 atoms, 36 k-points, further k-points of its own for the field's response): 3.0 min on 16 vCPUs (Intel Xeon)."]}}